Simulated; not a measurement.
{"property": "XPS core-level shifts at a defect", "host": "4H-SiC", "formula": "SiC", "space_group": "P6_3mc", "defect": "S on a site of C next to vanadium (V, which isn't a vacancy) on a site of Si", "symbol": "S_C–V_Si(+3)", "charge": 3, "series": ["Core-level shifts of S in 4H-SiC", "Core-level shifts of V in 4H-SiC", "Core-level shifts of the host's atoms around a guest on a site of C next to vanadium (V, which isn't a vacancy) on a site of Si in 4H-SiC"], "method": "Every value is calculated by DFT, and not measured, in the plane-wave PAW program VASP 6.6.1. The cell has 160 sites, on a lattice from r²SCAN in our DFT code, with one mean-value k-point, a cutoff of 410 eV and the PAW files C, S_GW, Si_GW and V_sv. The start is the lowest state of this charge in an earlier search of many sites, shapes and spins, in r²SCAN and HSE06. Its relaxation is in the meta-GGA r²SCAN, as a closed shell. That state's bonds, charges and core levels are used to choose at most three atoms, within 5.5 Å of the defect. On that structure, r²SCAN, the screened hybrid HSE06 and the GGA PBEsol give each one's binding energy as the difference of two total energies (ΔSCF), without and with a whole core hole. Its electron leaves the cell, the valence electrons relax, and the atoms and the other core electrons are held. The hole has no spin, and there is no spin–orbit coupling. Such an energy holds a constant of the PAW file, so only its shift is given, from a reference in the same supercell. Our own code aligns each cell with the perfect one by its far atoms' core levels, and takes out the potential of a charged defect's images, as Kumagai and Oba's point charges (Phys. Rev. B 89, 195205) in the crystal's calculated static permittivity. Bader charges are from critic2, with the smooth valence density summed in the whole density's basins, so they can differ from all-electron ones. The warm-ups start from neutral atoms' density, which in a charged cell draws a harmless warning from VASP's mixer (BRMIX).", "definitions": "A positive shift is to a higher binding energy. It's that between two peaks of one sample, with one Fermi level, in the limit of few defects. A defect that moves the Fermi level also moves all the peaks together, which isn't counted. A charged defect's own potential is counted, with no screening by free carriers or by a nearby defect of the other sign. The initial-state part is from the Kohn–Sham core level in the ground state, and the screening part is the rest, which is negative where the electrons screen the hole better than at the reference. The final state is the one that an SCF with a closed shell reached, and there are no satellites, widths or intensities. Few atoms lie beside a dilute defect, so a shift doesn't show that its peak could be seen. A small v is a vacancy.", "lab_check": "This method missed its lab check, whose mark was a mean miss of 25%. On 36 shifts of a host's atom with one or two known bonds changed, r²SCAN's mean miss was 0.63 eV, or 56% of the measured shifts' mean size (59% in HSE06 and 52% in PBEsol). Of the 34 that were measured at 0.3 eV or more, it gave 33 the right sign and 1 almost no shift, but it gave the smaller shift of Si–H in silicon the wrong sign. All are lines of O, C, Si, Ge or As, so no metal's line was checked, and none was measured at a lone defect in a bulk crystal. They are of the same bond at a surface, at an interface or in a film, where its strain, screening and charge differ. Our shift was too large in 13 of the 14 where our defect was charged (mostly O–H), and too small in 15 of the 22 where it was neutral. On 6 shifts between two forms of a guest, mostly in heavily doped or implanted samples, r²SCAN's mean miss was 2.55 eV (89%), with every sign right. Most of that miss is from two shifts in SiO₂ between forms of opposite charge, which it made about 2.5 times too large.", "known_error": "In our tests in r²SCAN, a cell about twice as large moved 35 shifts at 16 charged defects by a mean 0.02 eV (1.5% of their mean size) and at most 0.08, and 12 shifts at 6 neutral ones by a mean 0.04 eV (6%) and at most 0.15, at a deep defect in silicon. A cutoff of 600 eV with harder PAW files for the light elements moved 20 shifts by a mean 0.01 eV (0.7%). Like atoms' core levels in the perfect cells differ by up to 0.04 eV, and mostly by under 0.01, so a shift of under 0.1 eV means little. Searching 61 defects again, with three times the random moves, found a lower state at 7 of their 183 stable charges (4%).", "notes": ["In our tests on a few gas molecules, the frozen core of this PAW file for S made S 2p shifts about 6% larger than all-electron ΔSCF's in PySCF."], "lines": [{"line": "S 2p", "atom": "S1", "which": "the defect's own S", "neighbours_in_r²SCAN": "3 Si at 2.20 Å and 1 V at 2.47 Å", "Bader_charge_in_r²SCAN_e": -1.44, "against": "the line of S_C(+2) in the same crystal", "shift_eV": {"r²SCAN": -0.12, "HSE06": -0.08, "PBEsol": -0.08}, "agreement_between_methods": "The three methods don't settle the sign, as at least one is within 0.1 eV of zero. They span 0.04 eV.", "parts_in_r²SCAN_eV": {"initial_state": 0.0, "screening": -0.12}, "alignment_and_images_included_in_r²SCAN_eV": 0.3, "reference_sites_in_r²SCAN": [{"neighbours": "4 Si at 2.18 to 2.19 Å", "Bader_charge_e": -1.59}]}, {"line": "V 2p", "atom": "V2", "which": "the defect's own V", "neighbours_in_r²SCAN": "4 C at 1.90 to 2.19 Å, 1 S at 2.47 Å and 3 Si at 2.58 to 2.59 Å", "Bader_charge_in_r²SCAN_e": 1.59, "against": "the line of V_Si(+1) in the same crystal", "note": "With the hole the far atoms feel only part of the charge that they do of a hole in the perfect crystal (57% in PBEsol). So some charge may have fallen towards that hole, or another final state may lie close by, and this shift is less sure. With the hole in the reference the lowest empty level lies only 0.17 eV in PBEsol above the highest filled one, at this k-point. So some charge may have fallen towards that hole, or another final state may lie close by, and this shift is less sure.", "shift_eV": {"r²SCAN": 0.72, "HSE06": 0.75, "PBEsol": 0.72}, "agreement_between_methods": "The three methods agree on the sign. They span 0.03 eV, or 4% of their mean size.", "parts_in_r²SCAN_eV": {"initial_state": 0.85, "screening": -0.13}, "alignment_and_images_included_in_r²SCAN_eV": 0.71, "reference_sites_in_r²SCAN": [{"neighbours": "4 C at 1.91 to 1.92 Å", "Bader_charge_e": 1.62}]}, {"line": "C 1s", "atom": "C3", "which": "the C whose bonds the defect changes most, or one of several such, which is on or near a site of its own, 1.9 Å from the nearest part of the defect", "neighbours_in_r²SCAN": "3 Si at 1.89 to 1.92 Å and 1 V at 1.90 Å", "Bader_charge_in_r²SCAN_e": -2.27, "against": "the line of C on the same kind of site in the perfect crystal", "shift_eV": {"r²SCAN": 1.19, "HSE06": 1.27, "PBEsol": 1.14}, "shift_from_the_mean_line_of_all_its_sites_eV": {"r²SCAN": 1.16, "HSE06": 1.25, "PBEsol": 1.12}, "agreement_between_methods": "The three methods agree on the sign. They span 0.13 eV, or 11% of their mean size.", "parts_in_r²SCAN_eV": {"initial_state": 1.6, "screening": -0.41}, "alignment_and_images_included_in_r²SCAN_eV": 1.03, "reference_sites_in_r²SCAN": [{"is_this_atom's": true, "share": 0.5, "neighbours": "4 Si at 1.88 to 1.90 Å", "Bader_charge_e": -2.73, "shift_from_the_mean_eV": -0.03}, {"share": 0.5, "neighbours": "4 Si at 1.89 Å", "Bader_charge_e": -2.73, "shift_from_the_mean_eV": 0.03}]}], "structure_in_r²SCAN": {"shape": "One S lies on a 4-fold site of C, with 3 Si at 2.20 Å and 1 V at 2.47 Å. One V lies 0.81 Å from a 4-fold site of Si, with 4 C at 1.90 to 2.19 Å, 1 S at 2.47 Å and 3 Si at 2.58 to 2.59 Å. Those two atoms are 2.47 Å apart. The site of C that holds S is of kind 2 of 2, which has 4 Si at 1.89 Å in the perfect crystal. The site of Si that holds V is of kind 1 of 2, which has 4 C at 1.88 to 1.89 Å in the perfect crystal.", "largest_force_eV_per_Å": 0.02, "triplet_above_the_closed_shell_at_this_structure_and_k_point_eV": 1.4, "nearest_and_most_shifted_atoms": {"columns": "atom, x, y and z (Å from the defect's middle), Bader charge (e), and initial-state shift (eV; C 1s, S 2p, Si 2p and V 2p) from its own site in the perfect crystal, or for one of the defect's own atoms from its reference", "rows": ["S1 0.000 0.001 1.233 -1.44 +0.00", "V2 0.000 -0.001 -1.233 +1.59 +0.85", "C3 -1.638 0.947 -1.078 -2.27 +1.60", "C4 0.000 -1.895 -1.078 -2.27 +1.58", "C5 1.642 0.948 -1.077 -2.27 +1.57", "C6 0.000 0.000 -3.421 -2.59 +2.39", "Si7 0.003 1.998 2.153 +2.71 +1.55", "Si8 1.732 -0.994 2.154 +2.71 +1.55", "Si9 -1.731 -0.999 2.152 +2.71 +1.56", "Si10 0.000 -1.894 -2.993 +2.70 +1.38", "Si11 -1.640 0.945 -2.994 +2.70 +1.38", "Si12 1.642 0.947 -2.991 +2.70 +1.38", "C13 1.551 -2.691 1.463 -2.72 +1.15", "C14 -1.557 2.690 1.463 -2.72 +1.15", "C15 -1.552 -2.696 1.461 -2.72 +1.16", "C16 -3.111 0.004 1.461 -2.72 +1.16"]}, "references": {"S_C(+2)": "One S lies on a 4-fold site of C, with 4 Si at 2.18 to 2.19 Å. The site of C that holds S is of kind 1 of 2, which has 4 Si at 1.88 to 1.90 Å in the perfect crystal.", "V_Si(+1)": "One V lies on a 4-fold site of Si, with 4 C at 1.91 to 1.92 Å. The site of Si that holds V is of kind 2 of 2, which has 4 C at 1.89 to 1.90 Å in the perfect crystal."}, "primitive_cell_Å": ["3.0779 0.0000 0.0000", "-1.5390 2.6655 0.0000", "0.0000 0.0000 10.0772"], "supercell_matrix": [[0, 4, 0], [2, -1, -1], [-5, -2, 0]], "nearest_image_Å": 12.3}, "run_times": ["r²SCAN relaxation in VASP, with core levels and a triplet's single point, 3 runs (160 atoms): 292 to 580 s each on 16 vCPUs (AMD EPYC, Intel Xeon).", "r²SCAN relaxation of the perfect cell in VASP, with core levels and Bader charges (160 atoms): 369 s on 16 vCPUs (AMD EPYC).", "r²SCAN single point in VASP, and its Bader charges in critic2, 4 runs (160 atoms): 160 to 278 s each on 16 vCPUs (AMD EPYC, Intel Xeon).", "r²SCAN single points without a core hole and with each, in VASP, from a semilocal warm-up, 4 runs (160 atoms): 341 to 1,293 s each on 16 vCPUs (AMD EPYC, Intel Xeon).", "HSE06 single point without a core hole, in VASP, from a semilocal warm-up, 4 runs (160 atoms): 513 to 710 s each on 16 vCPUs (AMD EPYC, Intel Xeon).", "HSE06 single point with a core hole, in VASP, from a semilocal warm-up, 7 runs (160 atoms): 554 to 5,241 s each on 16 vCPUs (AMD EPYC, Intel Xeon).", "PBEsol single points without a core hole and with each, in VASP, from a semilocal warm-up, 4 runs (160 atoms): 249 to 784 s each on 16 vCPUs (AMD EPYC, Intel Xeon).", "PBEsol single point without a core hole, in VASP, from a semilocal warm-up (160 atoms): 72 s on 16 vCPUs (AMD EPYC)."]}